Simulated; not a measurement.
{"formula": "La3RuTl", "space_group": "P6_3/m", "property": "electric field gradients and quadrupole couplings", "method": {"name": "r²SCAN", "program": "dft", "known_error": "In our tests on 74 crystals, 83 quadrupole couplings of various elements lay typically 10% from the measured ones, and within 25% four times in five, though small ones can be far off."}, "notes": ["The gradients are for atoms at rest. Vzz is the tensor's principal value of largest size. A coupling is the size of eQVzz/h, for the isotope's tabulated quadrupole moment Q (Stone, IAEA, INDC(NDS)-0833, 2021).", "Spin–orbit coupling is left out, which can move the gradients at and beside Tl. In our tests it moved some heavy elements' by next to nothing, and Bi's in Bi₂Se₃ by over half.", "We haven't compared a gradient at Tl with measurement, so the known error doesn't cover it."], "caution": "Some of these results are doubtful; see the notes after them.", "structure": {"cell": {"a": 7.675, "c": 5.951}, "sites": [["La", "6h", 0.3552, 0.1375, 0.25], ["Ru", "2b", 0, 0, 0], ["Tl", "2c", "1/3", "2/3", 0.25]], "relaxed_in": "r²SCAN", "starting_structure": "a calculated one from the Open Quantum Materials Database"}, "values": {"sites": {"La": {"Vzz_1e21_V_per_m2": 6.42, "asymmetry": 0.53, "Vzz_axis": "at right angles to c", "isotope": "139La", "quadrupole_coupling_size_MHz": 32.0, "highest_NQR_line_MHz": 6.65}, "Ru": {"Vzz_1e21_V_per_m2": -17.0, "asymmetry": 0.0, "isotope": "101Ru", "quadrupole_coupling_size_MHz": 189, "highest_NQR_line_MHz": 56.8}, "Tl": {"Vzz_1e21_V_per_m2": -9.41, "asymmetry": 0.0}}}, "ground_state": {"method": "r²SCAN", "program": "dft", "energy_above_hull_meV_per_atom": 0, "magnetic_order": "none"}, "notes_on_the_results": {"notes": ["At Ru and Tl, a coarser mesh of k-points may change the gradient by up to a quarter, or by 0.04 × 10²¹ V/m² where it is small."]}, "run_times": {"this_property": ["r²SCAN single point with electric field gradients, 2 runs (10 atoms): 19 s (825 k-points) and 46 s (1,694 k-points) on 16 vCPUs (Intel Xeon)."]}}